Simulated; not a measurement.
{"formula": "SmIr2Si2", "space_group": "I4/mmm", "property": "relaxed structure and formation energy", "method": {"name": "r²SCAN", "program": "our DFT code", "known_error": "On compounds of trivalent lanthanides with 4f in the core in our tests, it missed measured volumes by 1.5% and five formation enthalpies by 0.1 eV per atom on average. Its competing phases and elements may have used one too. Put on one zero, their energies agreed within 0.13 meV per atom in nine of ten, but about one magnetic run in fifty ended in another state."}, "notes": ["A learned potential took the relaxation's first steps, and DFT finished it. No distortion of lower symmetry was looked for, except any that an order of spins or orbitals brings, so the crystal may be unstable against one.", "The values with spin–orbit coupling rest on a further run, with no atom moved. All the others leave it out. In our tests on six compounds, our DFT code and VASP differed by 0.01 eV per atom on average in the coupling's effect on the formation energy. The coupling's change in the states at the Fermi level is from a coarse mesh of k-points, which in our tests left it up to 0.06 per eV per atom off.", "The hull is built from a list of measured and predicted phases of these elements, in the same method. Most of those were relaxed by a learned potential and then loosely by DFT, which in a few left the potential's cell as it was.", "The states at the Fermi level are averaged over about 0.1 eV.", "The formation energy is relative to rhombohedral Sm, fcc Ir and diamond Si.", "The relaxed crystal is itself among the listed phases, one from the Materials Project.", "Sm is calculated as trivalent, with its 4f electrons held in the core, so their moment and levels are left out. Its PAW file is pslibrary's, regenerated with an added f projector that was set by agreement with VASP.", "Holding 4f in the core leaves false steps in formation energy from one lanthanide to the next. The energy above the hull mostly cancels these steps. A frozen 4f shell overstates the lanthanides' contraction. In our r²SCAN tests against measured cells, insulators' volumes were typically 2% too large with Pr or Nd and 1 to 2% too small with Dy to Tm, against 0.5% too large with Y, La or Lu.", "Its values with spin–orbit coupling are our DFT code's without it, plus the changes that VASP finds in r²SCAN, since our DFT code can't add it with our PAW files that hold 4f electrons in the core."], "structure": {"cell": {"a": 4.084, "c": 10.049}, "sites": [["Sm", "2a", 0, 0, 0], ["Ir", "4d", 0, 0.5, 0.25], ["Si", "4e", 0, 0, 0.3759]], "relaxed_in": "r²SCAN", "before_relaxation": {"source": "a calculated one from the Materials Project", "space_group": "I4/mmm", "cell": {"a": 4.09, "c": 10.04}, "sites": [["Sm", "2a", 0, 0, 0], ["Ir", "4d", 0, 0.5, 0.25], ["Si", "4e", 0, 0, 0.3765]]}}, "values": {"formation_energy_eV_per_atom": -1.171, "energy_above_hull_meV_per_atom": 0, "band_gap_eV": 0.0, "states_at_fermi_level_per_eV_per_atom": 0.38, "unenhanced_sommerfeld_coefficient_mJ_per_K2_per_mol_of_atoms": 0.9, "density_g_per_cm3": 11.71, "volume_Å3_per_atom": 16.76, "magnetic_order_without_4f_moments": "none", "formation_energy_with_spin_orbit_eV_per_atom": -1.154, "band_gap_with_spin_orbit_eV": 0.0, "states_at_fermi_level_with_spin_orbit_per_eV_per_atom": 0.39, "dimensions_of_bonding": 3, "is_polar": false, "nearest_neighbours_Å": {"Ir–Si": 2.4, "Sm–Si": 3.15}, "neighbours": {"Sm": "8 Si at 3.15 Å and 8 Ir at 3.24 Å", "Ir": "4 Si at 2.40 Å, 4 Ir at 2.89 Å and 4 Sm at 3.24 Å", "Si": "4 Ir at 2.40 Å, 1 Si at 2.49 Å and 4 Sm at 3.15 Å"}, "lowest_mixture_of_other_formulas": [{"formula": "Sm4Ir13Si9", "space_group": "Pmmn", "share_of_atoms": 0.416, "formation_energy_eV_per_atom": -1.061, "structure_is_by_analogy": true}, {"formula": "Sm2Ir3Si5", "space_group": "Ibam", "share_of_atoms": 0.32, "formation_energy_eV_per_atom": -1.053, "structure_is_by_analogy": true}, {"formula": "Sm3Ir4Si4", "space_group": "Immm", "share_of_atoms": 0.264, "formation_energy_eV_per_atom": -1.122, "structure_is_from": "Alexandria"}], "energy_above_that_mixture_meV_per_atom": -97}, "measured": ["The measured Néel temperature is 38.9 K, from the specific heat, on a polycrystal (Vališka et al., arXiv:1303.1908, 2013). The calculation holds the 4f electrons of Sm in the core, and so leaves out their moments."], "notes_on_the_results": {"notes": ["Learned potentials relaxed some other structures of this formula and put them higher, and DFT didn't calculate them, so one may still be lower. Of those with another symmetry than this one, the nearest is in space group P4/nmm, and is estimated to lie about 30 meV per atom higher.", "No lower state came from starting with parallel or opposed spins."]}, "run_times": {"relaxation_and_ground_state": ["The learned potential PET-OMat, first guess at the structure, which DFT may not use (5 atoms): 14 s on 4 vCPUs (AMD EPYC).", "Our DFT code, r²SCAN single point, 10 runs: from 4 s (5 atoms, 400 k-points, light settings) to 16 s (10 atoms, 200 k-points, spin-polarised, light settings) on 4 vCPUs (AMD EPYC), summing to 75 s.", "Our DFT code, r²SCAN single point (10 atoms, 288 k-points, spin-polarised, light settings): 11 s on 16 vCPUs (AMD EPYC).", "Our DFT code, r²SCAN relaxation, 2 runs (5 atoms, 5 steps): 10 s (512 k-points) and 13 s (1,125 k-points) on 4 vCPUs (AMD EPYC).", "Our DFT code, r²SCAN single point with band energies (5 atoms, 512 k-points, bands at 284 k-points): 11 s on 4 vCPUs (AMD EPYC)."]}}